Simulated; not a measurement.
{"formula": "Mn2Sb", "space_group": "P4/nmm", "property": "relaxed structure and ground state", "method": {"name": "r²SCAN", "program": "ABINIT 10.8.3", "in_general": "The crystal is relaxed with density functional theory in ABINIT, a plane-wave PAW code, using r²SCAN, a meta-GGA functional, with spin. DFT starts from a learned potential's guess (PET-MAD or PET-OMat) where that lies near the starting structure, and from the starting structure too where the guess goes far. A few collinear magnetic orders are tried wherever a moment survives, and the relaxation keeps the starting symmetry unless such an order lowers it. All this is at 0 K, for perfectly ordered crystals, without zero-point energy, spin–orbit coupling, a Hubbard U or long-range dispersion forces. ABINIT's PAW files are the JTH set, which was made with PBE.", "caveats": ["In our tests r²SCAN made most magnetic metals' net moments too large, a few by over half. A weak moment can be several times too large, and even a large one may not be real."]}, "notes": ["In our tests r²SCAN made most magnetic metals' net moments too large, a few by over half. A weak moment can be several times too large, and even a large one may not be real."], "structure": {"origin_choice": 2, "cell": {"a": 4.177, "c": 6.503}, "sites": [["Mn", "2a", 0.75, 0.25, 0], ["Mn", "2c", 0.25, 0.25, 0.2884], ["Sb", "2c", 0.25, 0.25, 0.72]], "relaxed_in": "r²SCAN", "starting_structure": "a measured one from the Crystallography Open Database", "before_relaxation": {"space_group": "P4/nmm", "origin_choice": 2, "cell": {"a": 4.078, "c": 6.557}, "sites": [["Mn", "2a", 0.75, 0.25, 0], ["Mn", "2c", 0.25, 0.25, 0.2897], ["Sb", "2c", 0.25, 0.25, 0.7207]]}}, "values": {"volume_Å3_per_atom": 18.91, "density_g_per_cm3": 6.78, "formation_energy_eV_per_atom": -0.169, "band_gap_eV": 0.0, "magnetic_order": "ferrimagnetic", "net_spin_moment_μB_per_formula_unit": 0.87, "largest_atomic_spin_moment_μB": 4.25}, "measured": ["Measured at an unlisted temperature: a = 4.078 Å and c = 6.557 Å (Zeitschrift für Kristallographie 171, 23, 1985; COD 9008320). The relaxed volume is 4.0% larger. In the measured cell, the relaxed fractional coordinates put every atom within 0.01 Å of its measured place."], "notes_on_the_results": {"notes": ["Relaxed Mn₂Sb: space group P4/nmm, 6 atoms in the primitive cell, 18.91 Å³ per atom, 6.78 g/cm³", "Neighbours: Mn1 has 4 Sb at 2.77 Å and 8 Mn (4 at 2.81 and 4 at 2.95 Å) [cuboctahedron]. Mn2 has 4 Mn at 2.81 Å and 5 Sb (1 at 2.81 and 4 at 2.95 Å). Sb has 9 Mn (4 at 2.77, 1 at 2.81 and 4 at 2.95 Å).", "Formation energy: −0.169 eV per atom, from antiferromagnetic δ-Mn (space group Im-3m, lower in r²SCAN than its usual form) and rhombohedral Sb (space group R-3m).", "Magnetism: undecided, since the lowest states are too close to rank with confidence. One has opposed spins and no net moment, and the results here are for another, which is ferrimagnetic, with a net moment of 0.87 μB per formula unit (μ₀M = 0.178 T). Spins are opposed in all of the Mn1–Mn2 pairs at 2.81 Å and in none of the Mn1–Mn1 pairs at 2.95 Å. The moments within atomic spheres, whose radii are about 0.4 of each atom's shortest bond and so grow with it, are Mn1 −3.56, Mn2 4.25, Sb 0.04 μB.", "This is the lowest state found from 20 collinear starts. On one structure close to the final one, rougher runs with fewer k-points give the states these energies in meV per Mn, by the share of pairs that are opposed: this order (all of Mn1–Mn2 at 2.81 Å and none of Mn2–Mn2 at 4.04 Å), −116; all of Mn1–Mn2 at 2.81 Å and all of Mn2–Mn2 at 4.04 Å, −112; none of Mn1–Mn2 at 2.81 Å and all of Mn2–Mn2 at 4.04 Å, −6.4; parallel, 0. With each relaxed and with the full k-points, this state lies 72 meV per Mn below parallel spins. The list leaves out further states, from +3.3 up.", "Band gap (r²SCAN): none, so it is a metal. The density of states at the Fermi level, averaged over about 0.1 eV, is 0.52 per eV per atom. Its spin polarisation is 51%, in favour of the majority spin."]}, "run_times": {"this_calculation": ["ABINIT, r²SCAN single point, 26 runs (spin-polarised): from 3.0 min to 50 min (both of those: 6 atoms, 192 k-points, light settings) on 16 vCPUs, summing to 7.0 h.", "The learned potential PET-OMat, finite-difference Hessian to precondition DFT's relaxation, 9 runs: from 5 s (6 atoms) to 12 s (12 atoms) on 4 vCPUs (AMD EPYC), summing to 68 s.", "ABINIT, r²SCAN relaxation, 9 runs (spin-polarised): from 11 min (6 atoms, 192 k-points, 3 steps) to 2.4 h (12 atoms, 128 k-points, 4 steps) on 16 vCPUs, summing to 7.8 h.", "ABINIT, r²SCAN single point with band energies (6 atoms, 384 k-points, bands at 123 k-points, spin-polarised): 11 min on 16 vCPUs (AMD EPYC).", "Together these used 240 vCPU-hours."]}}